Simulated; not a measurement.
{"formula": "Na4Tl3AgO8", "space_group": "C2/m", "property": "electric field gradients and quadrupole couplings", "method": {"name": "r²SCAN", "program": "dft", "known_error": "In our tests on 74 crystals, 83 quadrupole couplings of various elements lay typically 10% from the measured ones, and within 25% four times in five, though small ones can be far off."}, "notes": ["The gradients are for atoms at rest. Vzz is the tensor's principal value of largest size. A coupling is the size of eQVzz/h, for the isotope's tabulated quadrupole moment Q (Stone, IAEA, INDC(NDS)-0833, 2021). A site's number counts its element's sites in the structure's order.", "Spin–orbit coupling is left out, which can move the gradients at and beside Tl. In our tests it moved some heavy elements' by next to nothing, and Bi's in Bi₂Se₃ by over half.", "We haven't compared a gradient at Tl1 and Tl2 with measurement, so the known error doesn't cover it.", "The remaining notes are on the crystal's structure and ground state.", "In our tests on oxides and fluorides of Cu or Ag that is beyond divalent, the gap in r²SCAN was typically 45 to 65% narrower than HSE06's, which may itself be too wide."], "caution": "Some of these results are doubtful; see the notes after them.", "structure": {"cell": {"a": 11.907, "b": 6.516, "c": 6.558, "beta": 122.93}, "sites": [["Na", "2a", 0, 0, 0], ["Na", "2b", 0, 0.5, 0], ["Na", "4f", 0.25, 0.25, 0.5], ["Tl", "2c", 0, 0, 0.5], ["Tl", "4e", 0.25, 0.25, 0], ["Ag", "2d", 0, 0.5, 0.5], ["O", "4i", 0.2248, 0, 0.1976], ["O", "4i", 0.2339, 0, 0.7409], ["O", "8j", 0.0067, 0.2755, 0.7237]], "relaxed_in": "r²SCAN", "starting_structure": "a calculated one from the Alexandria database"}, "values": {"sites": {"Na1": {"Vzz_1e21_V_per_m2": -2.96, "asymmetry": 0.07, "Vzz_axis": "towards a neighbouring O", "isotope": "23Na", "quadrupole_coupling_size_MHz": 7.43, "highest_NQR_line_MHz": 3.72}, "Na2": {"Vzz_1e21_V_per_m2": -1.34, "asymmetry": 0.88, "Vzz_axis": "along c", "isotope": "23Na", "quadrupole_coupling_size_MHz": 3.37, "highest_NQR_line_MHz": 1.89}, "Na3": {"Vzz_1e21_V_per_m2": -0.9, "asymmetry": 0.85, "Vzz_axis": "towards a neighbouring O", "isotope": "23Na", "quadrupole_coupling_size_MHz": 2.27, "highest_NQR_line_MHz": 1.26}, "Tl1": {"Vzz_1e21_V_per_m2": -13.9, "asymmetry": 0.98}, "Tl2": {"Vzz_1e21_V_per_m2": 28.4, "asymmetry": 0.69}, "Ag": {"Vzz_1e21_V_per_m2": -13.4, "asymmetry": 0.12}, "O1": {"Vzz_1e21_V_per_m2": -8.3, "asymmetry": 0.46, "isotope": "17O", "quadrupole_coupling_size_MHz": 5.14, "highest_NQR_line_MHz": 1.48}, "O2": {"Vzz_1e21_V_per_m2": -2.53, "asymmetry": 0.45, "isotope": "17O", "quadrupole_coupling_size_MHz": 1.57, "highest_NQR_line_MHz": 0.454}, "O3": {"Vzz_1e21_V_per_m2": 9.05, "asymmetry": 0.46, "isotope": "17O", "quadrupole_coupling_size_MHz": 5.6, "highest_NQR_line_MHz": 1.62}}}, "ground_state": {"method": "r²SCAN", "program": "dft", "energy_above_hull_meV_per_atom": 28, "magnetic_order": "none"}, "notes_on_the_results": {"notes": ["Where the asymmetry is near 1, Vzz's sign and axis say little."]}, "run_times": {"this_property": ["r²SCAN single point with electric field gradients (16 atoms, 200 k-points): 10 s on 16 vCPUs (Intel Xeon)."]}}